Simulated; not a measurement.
{"formula": "UCo5", "space_group": "R-3m", "property": "magnetic ground state among collinear orders", "method": {"name": "r²SCAN", "program": "dft", "known_error": "On compounds of Ce, Yb and the actinides in our tests, it told rightly whether a magnet has a net moment or is an antiferromagnet in 29 of 41, and gave moments to 30 of 43 that have no magnetic order. Its competing phases and elements may have used any of our builds. Put on one zero, their energies agreed within 0.13 meV per atom in nine of ten, but about one magnetic run in fifty ended in another state."}, "notes": ["The moments are spins alone, and a site's is that within a sphere whose radius is about 0.4 of its atom's shortest bond.", "A label such as U1 counts that element's sites, in the structure's order.", "The values with spin–orbit coupling rest on a further run, with no atom moved and the spins started along c. All the others leave it out. A small change in an actinide's spin doesn't show that the coupling matters little.", "Moments that are too large can reverse the polarisation's sign, as they do in iron.", "r²SCAN puts the magnetic metals Cr, Fe and Co too low in energy beside many of their compounds, so one that has been made can seem unstable, most of all where that element is among its competing phases.", "A partly filled 5f shell has several states in r²SCAN, and a calculation can end in one that is up to 0.1 eV per atom above the lowest, with another gap and another ranking of the magnetic orders. In our tests, r²SCAN's volumes for metals with moments on uranium ran from 4% too small to 7% too large.", "The moments on uranium are the spins alone, without the orbital moment, which opposes the spin and is usually as large or larger. The real moments on uranium, and their order, may be quite different, and in many such metals they vanish.", "In our tests r²SCAN made most magnetic metals' net moments too large, a few by over half. A weak moment can be several times too large, and even a large one may not be real.", "DFT can miss strong correlation in the 5f bands of uranium, so the real states at the Fermi level may be quite different."], "caution": "Some of these results are doubtful; see the notes after them.", "values": {"magnetic_order": "ferrimagnetic", "kind_of_order_is_decided_in_this_method": true, "net_moment_μB_per_formula_unit": 4.91, "magnetisation_T": 0.73, "site_moments_μB": {"U1": -2.15, "U2": -1.99, "Co1": 1.56, "Co2": 1.43, "Co3": 1.94, "Co4": 1.72, "Co5": 1.65}, "spin_polarisation_at_fermi_level_percent": -60, "with_spin_orbit": {"sizes_of_spin_moments_μB": {"U": {"from": 1.82, "to": 1.99}, "Co": {"from": 1.41, "to": 1.92}}, "net_spin_moment_μB_per_formula_unit": 5.03}, "without_it_on_the_same_k_points": {"sizes_of_spin_moments_μB": {"U": {"from": 1.99, "to": 2.16}, "Co": {"from": 1.43, "to": 1.93}}, "net_spin_moment_μB_per_formula_unit": 4.86}, "list_of_orders": [{"order": "the ground state's order (spins opposed in none of the Co1–Co5 pairs at 2.46 Å, none of the Co2–Co5 pairs at 2.46 Å, none of the Co3–Co3 pairs at 2.50 Å, all of the Co2–U1 pairs at 2.74 Å and none of the U1–U2 pairs at 3.66 Å)", "energy_meV_per_magnetic_atom": 0}, {"order": "spins opposed in half of the Co1–Co5 pairs at 2.46 Å, half of the Co2–Co5 pairs at 2.46 Å, none of the Co3–Co3 pairs at 2.50 Å, all of the Co2–U1 pairs at 2.74 Å and none of the U1–U2 pairs at 3.66 Å", "energy_meV_per_magnetic_atom": 40}, {"order": "spins opposed in none of the Co1–Co5 pairs at 2.46 Å, none of the Co2–Co5 pairs at 2.46 Å, all of the Co3–Co3 pairs at 2.50 Å, all of the Co2–U1 pairs at 2.74 Å and none of the U1–U2 pairs at 3.66 Å", "energy_meV_per_magnetic_atom": 41}]}, "structure": {"cell": {"a": 4.747, "c": 36.324}, "sites": [["U", "3a", 0, 0, 0], ["U", "6c", 0, 0, 0.1007], ["Co", "6c", 0, 0, 0.2207], ["Co", "6c", 0, 0, 0.3337], ["Co", "6c", 0, 0, 0.4656], ["Co", "9d", 0.5, 0, 0.5], ["Co", "18h", 0.1647, 0.8353, 0.3902]], "relaxed_in": "r²SCAN", "starting_structure": "a measured one from the Crystallography Open Database"}, "ground_state": {"method": "r²SCAN", "program": "dft", "energy_above_hull_meV_per_atom": 35}, "notes_on_the_results": {"notes": ["By their coarse meshes of k-points, the list's energies can be several meV off.", "The polarisation is averaged over about 0.1 eV, and is negative since it favours the minority spin.", "The crystal's relaxation moved far from the starting structure.", "Learned potentials relaxed some other structures of this formula and put them higher, and DFT didn't calculate them, so one may still be lower.", "Spins are parallel out to 2.68 Å, and opposed in all of the Co2–U1 pairs at 2.74 Å and in all of the Co4–U2 pairs at 2.76 Å.", "This is the lowest state found from 90 collinear starts. The list's distances and energies, per U or Co atom, are from rougher runs with fewer k-points, on the structure relaxed from parallel spins. Some spins of a parallel start turned over by themselves, so there is no relaxed parallel state to compare with. The list leaves out further states, from +56 up."]}}